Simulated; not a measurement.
{"formula": "Ca3Ni8Cu", "space_group": "R3m", "property": "electric field gradients and quadrupole couplings", "method": {"name": "r²SCAN", "program": "our DFT code", "known_error": "In our tests on 74 crystals, none a known magnet or with a U, 83 quadrupole couplings lay typically 10% from the measured ones, but small ones can be far off, and in four salts with nearly degenerate d orbitals Fe's Mössbauer splittings were mostly 1.6 to 3 times too large."}, "notes": ["The gradients are for atoms at rest. Vzz is the tensor's principal value of largest size. A coupling is the size of eQVzz/h, for the isotope's tabulated quadrupole moment Q (Stone, IAEA, INDC(NDS)-0833, 2021). A site's number counts its element's sites in the structure's order.", "The gradient at Ni1, Ni2, Ni3 and Ni4 is less sure than the known error says. In our repeats of gradients over 0.3 × 10²¹ V/m² that passed our other checks, our DFT code's and VASP's sizes differed by over a quarter at 17 of 48 sites of Ni and 12 of 44 of Ir, against 4% of all others.", "The gradients are those of the magnetic state, whose order, uneven filling of the orbitals or slight distortion can give a site a gradient or an asymmetry that the structure's symmetry forbids. Where it makes a site's atoms differ, the largest is given. An NQR line leaves out the hyperfine field of that order, which would split it."], "caution": "Some of these results are doubtful; see the notes after them.", "values": {"sites": {"Ca1": {"Vzz_1e21_V_per_m2": 1.85, "asymmetry": 0.0, "isotope": "43Ca", "quadrupole_coupling_size_MHz": 1.82, "highest_NQR_line_MHz": 0.39}, "Ca2": {"Vzz_1e21_V_per_m2": -0.04}, "Ca3": {"Vzz_1e21_V_per_m2": -0.8, "asymmetry": 0.0, "isotope": "43Ca", "quadrupole_coupling_size_MHz": 0.789, "highest_NQR_line_MHz": 0.169}, "Ni1": {"Vzz_1e21_V_per_m2": 0.45, "asymmetry": 0.0, "isotope": "61Ni", "quadrupole_coupling_size_MHz": 1.76, "highest_NQR_line_MHz": 0.88}, "Ni2": {"Vzz_1e21_V_per_m2": -3.27, "asymmetry": 0.0, "isotope": "61Ni", "quadrupole_coupling_size_MHz": 12.8, "highest_NQR_line_MHz": 6.4}, "Ni3": {"Vzz_1e21_V_per_m2": 1.71, "asymmetry": 0.9, "isotope": "61Ni", "quadrupole_coupling_size_MHz": 6.69, "highest_NQR_line_MHz": 3.77}, "Ni4": {"Vzz_1e21_V_per_m2": 2.01, "asymmetry": 0.62, "isotope": "61Ni", "quadrupole_coupling_size_MHz": 7.85, "highest_NQR_line_MHz": 4.17}, "Cu": {"Vzz_1e21_V_per_m2": -0.45, "asymmetry": 0.0, "Vzz_axis": "along c (towards a neighbouring Ca)", "isotope": "63Cu", "quadrupole_coupling_size_MHz": 2.38, "highest_NQR_line_MHz": 1.19}}}, "structure": {"cell": {"a": 4.925, "c": 24.146}, "sites": [["Ca", "3a", 0, 0, 0], ["Ca", "3a", 0, 0, 0.1285], ["Ca", "3a", 0, 0, 0.5113], ["Ni", "3a", 0, 0, 0.316], ["Ni", "3a", 0, 0, 0.8167], ["Ni", "9b", 0.1661, 0.8339, 0.9025], ["Ni", "9b", 0.1692, 0.8308, 0.3969], ["Cu", "3a", 0, 0, 0.6337]], "relaxed_in": "r²SCAN", "starting_structure": "a calculated one from the Alexandria database"}, "ground_state": {"method": "r²SCAN", "program": "our DFT code", "energy_above_hull_meV_per_atom": 67, "magnetic_order": "ferromagnetic", "kind_of_order_is_decided_in_this_method": false}, "notes_on_the_results": {"notes": ["By Löwdin's projections, Cu's d orbitals hold 9.79 electrons, and dxy + dx²−y² − (dxz + dyz)/2 − dz² is 0.00, with z along the axis of Vzz. These counts move charge from anions to cations, so they compare only between sites with like neighbours, and to about 0.03 electron. A positive imbalance makes Vzz more positive, but uneven p orbitals, which aren't counted, often outweigh it.", "At Ca1, Ca2, Ca3, Ni1, Ni2, Ni3 and Ni4, a coarser mesh of k-points may change the gradient by up to a quarter, or by 0.04 × 10²¹ V/m² where it is small.", "At Ca2 the asymmetry comes out as 0.00, and 43Ca's coupling and highest NQR line as 0.038 and 0.008 MHz. Only Vzz is given as a value, and it shows only that the gradient is near zero, since in a metal so small a one may be mostly the k-mesh's noise.", "Where the asymmetry is near 1, Vzz's sign and axis say little.", "The remaining notes are on the crystal's structure and ground state.", "Another structure of this formula, one from OQMD in space group R-3m, lies 65 meV per atom below the crystal.", "The magnetic order is undecided, since the lowest states are too close to rank with confidence. DFT often gives a metal weak moments that the real one lacks, so this one's may not be real."]}, "run_times": {"this_property": ["Our DFT code, r²SCAN single point with electric field gradients, 2 runs (12 atoms, spin-polarised): 72 s (500 k-points) and 3.2 min (1,323 k-points) on 16 vCPUs (Intel Xeon).", "Our DFT code, r²SCAN single point (12 atoms, 512 k-points, spin-polarised): 2.1 min on 16 vCPUs (Intel Xeon).", "Together these used 1.7 vCPU-hours."]}}